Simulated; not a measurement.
{"material": "amorphous SiO₂/largely crystalline HfO₂ with an oxide layer of 75% Po and 25% Ta", "family": "dipole layers between amorphous silica and largely crystalline hafnia", "design": {"dopant": "Po", "codopant": "Ta", "share": 25}, "added_cations_1e14_per_cm2": {"Po": 5.44, "Ta": 1.81}, "method": "Learned potentials made this structure. NEP89 quenched the two films, and PET-MAD relaxed them, and then, with every mass set to 25 u, melted the middle of the stack at 5000 K, held it at 3200 K for 4.5 ps, cooled it to 1400 K in 9 ps and then to 100 K, and relaxed it. r²SCAN at 500 eV (PAW, Γ point, dipole correction) then relaxed it for up to 12 steps, towards 0.12 eV/Å. Atoms tagged 0 stayed where the potentials put them, and those tagged 2 moved as one body. The undoped stacks' and crystalline oxides' values were calculated beforehand in the DFT code, with the same PAW files. A threshold shift is the vacuum step of a blank, which is the same stack with a layer of HfO₂, less this stack's.", "check_against_measurements": "This method missed its check: for six elements, differences between mean shifts were 0.32 V off, where 0.25 was allowed and predicting no change gives 0.44. That supports a large change's direction, and not its size. The other quantities are unchecked. No measured shift was compared for Po.", "limits": "There is no silicon channel, gate metal or fixed charge, and the layer was put at the interface by hand. The potentials have no explicit long-range electrostatics. PET-MAD's energies favour large dipoles more than r²SCAN's do, so it probably exaggerates differences between layers. The slab's free faces can set its gap. The melt's height is fixed by an assumed volume for each oxide, which the added thickness mostly repeats.", "note": "This is one small glass. Its step scatters from glass to glass by 0.6 to 1.2 V, depending on the layer, so only the mean of many is a prediction. A state's shares are as the DFT code divides it among the atoms, and another division would give other shares.", "zero_of_the_shifts": "The blank only adds HfO₂ to HfO₂, which should shift nothing, yet its vacuum step lies 0.26 ± 0.05 V from that of the stack with no layer, for an unknown cause. So the zero of these shifts is unsure by about that much, and those from the blank were mostly more negative than the measured ones.", "threshold_shift_of_all_cells_V": {"mean": -0.857, "standard_error": 0.063, "cells": 126, "mean_from_the_stack_with_no_layer": -0.587}, "r2SCAN": {"vacuum_step_hafnia_less_silica_eV": -0.801, "slab_gap_eV": 2.54, "highest_filled_state_shares": {"O": 0.95, "Si": 0.0, "Hf": 0.05, "Po": 0.0, "Ta": 0.0}, "lowest_empty_state_shares": {"O": 0.49, "Si": 0.01, "Hf": 0.02, "Po": 0.48, "Ta": 0.01}, "threshold_shift_V": -0.791, "largest_force_left_eV_per_angstrom": 0.102, "dopants": {"Po": {"effective_coordination_number": 3.71, "oxygen_bond_angstrom": 2.071, "share_of_its_oxygens_on_Si": 0.3, "share_of_its_oxygens_on_Hf": 0.5}, "Ta": {"effective_coordination_number": 4.66, "oxygen_bond_angstrom": 1.913, "share_of_its_oxygens_on_Si": 0.22, "share_of_its_oxygens_on_Hf": 0.56}}, "Si_O_Si_bridges": 42, "oxygens_on_one_Si": 12, "O_O_bonds": 0}, "structure_from_the_learned_potentials": {"cell_angstrom": [10.5, 10.5, 30.0], "elements": "O O O Si O Si O Si O O O Si Si O Si O Si O O Si O O O Si Si O O O Si Si O Si O Si O Si O Si O Si O O Si O Si O O O O Si O O O O O O O O O O Si O Si O Si O O O O O Si O O O O O Hf O Hf Hf Hf Hf O O O O Hf O O Hf O O Hf O O Hf O O Hf O O O Hf O O O O Hf O Hf Hf O O O Hf O Hf O Hf O Hf O O Hf O O O O O O O O O O Hf Hf O Hf O Hf O O Hf O O Po Po O Ta O O Po O O O Po O O O O O O O O O Ta Po O Po", "tags": "0001011001011100000101101101110001101010100110110100101011000011010100011111211122112121222222122211211121212212221112121112222121121121221221121111111111111111111111111", "positions_angstrom": [[5.747, 2.725, 7.826], [1.735, 3.892, 5.857], [0.318, 4.396, 8.004], [6.167, 3.199, 9.31], [6.294, 5.914, 7.686], [5.853, 3.664, 14.113], [2.337, 3.89, 9.627], [0.259, 4.372, 6.376], [9.318, 0.576, 5.596], [5.586, 3.776, 17.349], [5.131, 6.697, 5.59], [9.688, 8.522, 11.5], [1.045, 4.853, 9.428], [0.233, 1.862, 12.467], [8.843, 1.992, 6.256], [10.344, 5.91, 5.973], [7.461, 5.685, 8.788], [9.013, 8.357, 6.235], [1.593, 8.544, 7.96], [6.742, 7.891, 10.787], [6.5, 4.325, 5.635], [5.632, 8.788, 9.997], [1.989, 2.555, 16.059], [5.953, 2.95, 6.237], [1.584, 7.89, 9.421], [6.213, 7.549, 12.296], [3.918, 0.04, 8.822], [0.321, 4.971, 10.844], [9.351, 7.429, 14.326], [4.237, 8.941, 9.166], [9.634, 3.344, 5.766], [9.035, 6.769, 6.437], [1.346, 0.962, 8.628], [3.507, 3.538, 10.658], [6.013, 2.82, 12.733], [6.416, 5.857, 6.057], [0.302, 8.221, 10.354], [2.049, 9.017, 6.477], [6.604, 1.964, 10.241], [10.226, 0.905, 8.659], [7.042, 6.469, 10.115], [4.352, 7.884, 7.929], [3.193, 3.701, 6.585], [1.733, 6.327, 9.153], [5.171, 6.702, 13.275], [0.735, 9.336, 5.62], [2.964, 8.482, 10.109], [5.574, 5.198, 13.631], [9.304, 1.963, 7.825], [6.605, 1.64, 11.813], [8.743, 6.346, 8.01], [9.842, 10.011, 7.932], [0.238, 7.336, 15.153], [4.4, 3.028, 5.672], [8.168, 8.652, 10.905], [3.531, 5.275, 7.066], [4.947, 4.016, 10.023], [3.654, 1.956, 10.891], [7.236, 1.981, 5.921], [2.794, 10.474, 6.584], [9.833, 9.723, 6.332], [7.792, 6.409, 5.482], [9.633, 0.951, 11.757], [8.114, 1.255, 12.274], [3.943, 6.858, 6.692], [9.71, 1.056, 10.16], [7.516, 4.09, 9.105], [9.783, 7.468, 12.714], [2.828, 7.73, 5.879], [3.059, 2.506, 7.707], [2.815, 0.906, 7.937], [5.647, 0.342, 12.083], [7.067, 0.378, 18.713], [2.349, 10.382, 17.038], [3.718, 6.93, 12.619], [0.814, 5.301, 19.388], [0.4, 5.699, 24.088], [3.145, 4.266, 12.09], [7.356, 1.774, 20.389], [0.302, 1.703, 20.407], [2.151, 8.363, 22.983], [7.399, 5.7, 24.088], [9.096, 8.177, 20.874], [6.162, 5.768, 19.322], [7.4, 6.952, 22.504], [5.74, 0.513, 20.731], [9.149, 8.363, 22.986], [9.229, 2.993, 20.827], [7.398, 4.228, 22.7], [5.646, 3.112, 22.99], [0.398, 9.478, 22.7], [9.148, 4.552, 24.515], [7.401, 0.447, 24.094], [7.397, 1.701, 22.512], [3.558, 10.345, 19.789], [0.399, 0.446, 24.094], [5.654, 9.8, 24.515], [2.149, 4.55, 24.517], [1.478, 6.152, 16.248], [9.306, 0.189, 17.374], [7.402, 9.481, 22.696], [5.735, 8.194, 20.867], [7.361, 6.955, 20.399], [9.449, 2.562, 16.424], [5.644, 1.744, 24.466], [8.544, 6.045, 14.488], [2.148, 6.992, 24.455], [9.689, 4.351, 18.661], [5.649, 6.995, 24.457], [3.898, 5.699, 24.086], [0.271, 6.89, 20.351], [3.896, 4.226, 22.697], [9.147, 9.798, 24.518], [9.151, 1.742, 24.466], [2.163, 9.082, 18.923], [7.99, 2.755, 18.64], [9.09, 9.497, 19.091], [2.147, 1.74, 24.468], [9.058, 4.379, 15.389], [5.647, 4.554, 24.512], [0.679, 1.219, 17.127], [7.255, 3.545, 14.923], [3.105, 4.993, 17.05], [2.147, 3.109, 22.992], [0.399, 6.951, 22.502], [3.9, 6.952, 22.502], [2.152, 9.797, 24.513], [4.634, 3.131, 15.048], [9.152, 6.993, 24.46], [4.284, 8.69, 18.08], [1.939, 8.114, 20.678], [0.399, 1.699, 22.51], [2.155, 2.49, 20.861], [0.821, 0.17, 19.075], [9.147, 3.112, 22.991], [5.582, 9.516, 19.424], [3.896, 1.7, 22.51], [5.652, 8.363, 22.983], [0.365, 2.637, 18.605], [3.901, 0.447, 24.093], [3.904, 9.479, 22.699], [2.325, 5.514, 14.541], [4.013, 1.758, 20.348], [0.399, 4.226, 22.7], [5.464, 7.571, 14.664], [3.661, 9.054, 16.131], [7.724, 1.549, 17.003], [7.404, 8.349, 18.886], [3.699, 3.296, 16.775], [3.726, 2.307, 18.372], [4.182, 9.868, 13.943], [6.21, 5.657, 17.35], [2.193, 7.718, 17.24], [0.126, 3.832, 14.248], [9.07, 0.446, 20.46], [6.412, 9.41, 14.258], [8.143, 5.086, 17.257], [0.109, 8.194, 18.777], [5.76, 9.891, 16.138], [8.361, 8.654, 14.753], [2.79, 1.694, 13.489], [0.0, 4.988, 16.841], [5.676, 2.962, 20.814], [8.918, 5.74, 19.97], [0.395, 0.786, 15.086], [1.086, 2.189, 14.16], [3.542, 0.325, 12.205], [10.041, 9.943, 12.168], [1.916, 5.814, 12.578]]}, "structure_after_r2SCAN": {"cell_angstrom": [10.5, 10.5, 30.0], "elements": "O O O Si O Si O Si O O O Si Si O Si O Si O O Si O O O Si Si O O O Si Si O Si O Si O Si O Si O Si O O Si O Si O O O O Si O O O O O O O O O O Si O Si O Si O O O O O Si O O O O O Hf O Hf Hf Hf Hf O O O O Hf O O Hf O O Hf O O Hf O O Hf O O O Hf O O O O Hf O Hf Hf O O O Hf O Hf O Hf O Hf O O Hf O O O O O O O O O O Hf Hf O Hf O Hf O O Hf O O Po Po O Ta O O Po O O O Po O O O O O O O O O Ta Po O Po", "tags": "0001011001011100000101101101110001101010100110110100101011000011010100011111211122112121222222122211211121212212221112121112222121121121221221121111111111111111111111111", "positions_angstrom": [[5.747, 2.725, 7.826], [1.735, 3.892, 5.857], [0.318, 4.396, 8.004], [6.165, 3.202, 9.307], [6.294, 5.914, 7.686], [5.845, 3.676, 14.095], [2.35, 3.913, 9.605], [0.259, 4.372, 6.376], [9.318, 0.576, 5.596], [5.566, 3.84, 17.3], [5.131, 6.697, 5.59], [9.67, 8.536, 11.477], [1.042, 4.856, 9.427], [0.211, 1.888, 12.452], [8.843, 1.992, 6.256], [10.344, 5.91, 5.973], [7.461, 5.685, 8.788], [9.013, 8.357, 6.235], [1.593, 8.544, 7.96], [6.741, 7.902, 10.777], [6.5, 4.325, 5.635], [5.618, 8.79, 10.001], [1.952, 2.627, 16.021], [5.953, 2.95, 6.237], [1.58, 7.897, 9.418], [6.223, 7.557, 12.287], [3.918, 0.04, 8.822], [0.334, 4.967, 10.849], [9.295, 7.433, 14.262], [4.232, 8.942, 9.159], [9.634, 3.344, 5.766], [9.035, 6.769, 6.437], [1.346, 0.962, 8.628], [3.501, 3.539, 10.646], [6.017, 2.836, 12.712], [6.416, 5.857, 6.057], [0.298, 8.244, 10.342], [2.049, 9.017, 6.477], [6.601, 1.962, 10.23], [10.226, 0.905, 8.659], [7.048, 6.48, 10.109], [4.352, 7.884, 7.929], [3.193, 3.701, 6.585], [1.727, 6.336, 9.17], [5.167, 6.715, 13.255], [0.735, 9.336, 5.62], [2.959, 8.489, 10.108], [5.562, 5.208, 13.612], [9.304, 1.963, 7.825], [6.594, 1.642, 11.802], [8.743, 6.346, 8.01], [9.842, 10.011, 7.932], [0.19, 7.325, 15.075], [4.4, 3.028, 5.672], [8.154, 8.69, 10.88], [3.531, 5.275, 7.066], [4.952, 4.019, 10.026], [3.62, 1.957, 10.874], [7.236, 1.981, 5.921], [2.794, 10.474, 6.584], [9.833, 9.723, 6.332], [7.792, 6.409, 5.482], [9.625, 0.951, 11.76], [8.098, 1.236, 12.268], [3.943, 6.858, 6.692], [9.71, 1.036, 10.16], [7.516, 4.09, 9.105], [9.746, 7.445, 12.654], [2.828, 7.73, 5.879], [3.059, 2.506, 7.707], [2.815, 0.906, 7.937], [5.614, 0.367, 12.072], [6.996, 0.474, 18.666], [2.321, 10.462, 16.983], [3.724, 6.934, 12.566], [0.777, 5.366, 19.359], [0.353, 5.788, 24.051], [3.134, 4.274, 12.077], [7.298, 1.848, 20.356], [0.255, 1.768, 20.386], [2.104, 8.453, 22.946], [7.352, 5.789, 24.051], [9.05, 8.262, 20.822], [6.126, 5.826, 19.295], [7.353, 7.041, 22.468], [5.687, 0.575, 20.72], [9.102, 8.452, 22.949], [9.2, 3.076, 20.769], [7.35, 4.317, 22.663], [5.599, 3.201, 22.953], [0.351, 9.568, 22.664], [9.1, 4.641, 24.478], [7.353, 0.537, 24.057], [7.35, 1.79, 22.476], [3.518, 10.423, 19.718], [0.352, 0.536, 24.058], [5.607, 9.89, 24.479], [2.102, 4.639, 24.481], [1.441, 6.182, 16.208], [9.259, 0.257, 17.343], [7.355, 9.57, 22.66], [5.703, 8.274, 20.819], [7.316, 7.041, 20.376], [9.41, 2.618, 16.381], [5.597, 1.833, 24.43], [8.46, 6.069, 14.447], [2.1, 7.081, 24.419], [9.64, 4.417, 18.668], [5.602, 7.084, 24.421], [3.851, 5.789, 24.049], [0.226, 6.951, 20.33], [3.848, 4.316, 22.661], [9.1, 9.888, 24.482], [9.104, 1.831, 24.43], [2.124, 9.146, 18.901], [7.939, 2.833, 18.598], [9.057, 9.55, 19.063], [2.099, 1.829, 24.432], [9.049, 4.424, 15.36], [5.599, 4.643, 24.475], [0.624, 1.287, 17.113], [7.24, 3.554, 14.914], [3.092, 5.074, 16.998], [2.1, 3.198, 22.956], [0.352, 7.04, 22.466], [3.852, 7.041, 22.466], [2.104, 9.887, 24.476], [4.611, 3.133, 15.006], [9.104, 7.082, 24.423], [4.258, 8.72, 18.039], [1.897, 8.186, 20.629], [0.352, 1.789, 22.474], [2.106, 2.553, 20.809], [0.778, 0.225, 19.043], [9.1, 3.201, 22.955], [5.543, 9.604, 19.396], [3.849, 1.79, 22.474], [5.605, 8.453, 22.947], [0.31, 2.692, 18.571], [3.854, 0.536, 24.057], [3.856, 9.569, 22.663], [2.314, 5.561, 14.491], [3.964, 1.834, 20.333], [0.352, 4.316, 22.664], [5.419, 7.574, 14.654], [3.606, 9.118, 16.142], [7.686, 1.624, 16.993], [7.363, 8.415, 18.827], [3.678, 3.366, 16.741], [3.682, 2.368, 18.315], [4.141, 9.862, 13.906], [6.192, 5.706, 17.352], [2.145, 7.798, 17.136], [0.129, 3.908, 14.196], [9.017, 0.52, 20.404], [6.354, 9.405, 14.245], [8.11, 5.165, 17.218], [0.079, 8.243, 18.734], [5.791, 9.964, 16.094], [8.323, 8.682, 14.648], [2.774, 1.685, 13.482], [-0.026, 5.031, 16.813], [5.624, 3.031, 20.746], [8.881, 5.826, 19.944], [0.347, 0.854, 15.056], [1.074, 2.244, 14.148], [3.516, 0.339, 12.191], [10.036, 9.942, 12.171], [1.935, 5.822, 12.539]]}, "run_times": ["melt and quench of 2 cells with the learned potential PET-MAD, 64 runs (169 atoms): 2,143 to 4,948 s each on 4 vCPUs (AMD EPYC, Intel Xeon).", "r²SCAN relaxation, 128 runs (169 atoms): 543 to 2,041 s each on 16 vCPUs (AMD EPYC, Intel Xeon).", "HSE06 single point, 4 runs (169 atoms): 779 to 1,603 s each on 16 vCPUs (AMD EPYC)."]}